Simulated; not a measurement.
{"formula": "SrBi2O6", "space_group": "P-31m", "property": "point defect", "of": {"defect": "Er on Sr's site"}, "method": {"name": "r²SCAN supercell at one k-point, searched from several starting structures in PBEsol, corrected for its size, and set against HSE06's band edges, with the 4f electrons of Er held in the core, as many as Er³⁺ has", "program": "VASP 6.6.1, with our DFT code for the band edges and the permittivity, and pydefect 0.10.1 for the correction", "known_error": "This sort of defect wasn't checked systematically, but donors' levels deeper than 0.1 eV were 0.4 eV from measured ones on average, and anion vacancies' 0.6 eV; any level at which the 4f shell of Er gains or loses an electron is missing, and so is any charge that needs one; formation energies were 0.5 eV off for Schottky and Frenkel pairs, nearly all in halides, and a like calculation of neutral oxygen vacancies was 0.8 eV off."}, "notes": ["Charges from +1 to −1 were calculated, in a supercell of 54 atoms whose images lie 9.6 Å apart. There, at one mean-value k-point, away from Γ, VASP relaxed seven defect structures with PBEsol, and then, with r²SCAN, the best at each charge that the defect held. A relaxation stops, often at its first step in the second functional, once it is predicted to gain under 4 meV more in the first or 8 meV in the second, and that gain is counted. One that runs out of steps may have up to 50 meV left. The size correction (after Kumagai and Oba) uses a static permittivity of 7.7 to 12.4 by axis.", "Places off the site weren't searched at a charge of +1, and so small an ion may lie lower at one. Only the nearest neighbours are listed, so longer bonds may be left out. In such a compound of Bi, HSE06's gap may be too wide as well as too narrow, and the levels' depths err with it. The edges' error also passes into the formation energies of charged states, and of those with a shallow or localised carrier.", "The remaining notes are on the crystal's structure and ground state.", "The gap in r²SCAN is typically 20 to 30% too narrow, by our tests."], "caution": "Some of these results are doubtful; see the notes after them.", "values": {"host_band_gap_eV": 2.77, "stable_charges": [1, 0], "further_charges_may_be_stable": true, "transition_levels": [{"charges": "+1/0", "above_valence_band_eV": null, "below_conduction_band_eV": null}], "formation_energy_with_fermi_level_at_valence_band_top_eV": {"+1": -1.14, "0": null}, "formation_energy_with_fermi_level_in_mid_gap_eV": 0.24, "growth_for_these_energies": {"chemical_potentials_from_elements_at_0_K_eV": {"Er": -10.13, "Sr": -7.01}, "in_equilibrium_with": ["the phases into which the crystal would decompose, in its place", "solid BiO₂ from the Materials Project", "solid Sr₂Bi₂O₇ (structure by analogy)", "solid ErBiO₄ (structure by analogy)"]}}, "structure": {"cell": {"a": 5.571, "c": 5.369}, "sites": [["Sr", "1a", 0, 0, 0], ["Bi", "2d", "1/3", "2/3", 0.5], ["O", "6k", 0.3706, 0, 0.2831]], "relaxed_in": "r²SCAN", "starting_structure": "a measured one from the Crystallography Open Database"}, "ground_state": {"method": "r²SCAN", "program": "our DFT code", "energy_above_hull_meV_per_atom": 21, "magnetic_order": "none"}, "notes_on_the_results": {"notes": ["Aligned by the mean electrostatic potential, HSE06's valence-band top lies 0.83 eV below r²SCAN's, and its conduction-band bottom 0.21 eV above r²SCAN's, whose gap is 1.73 eV with the supercell's settings. These values leave out spin–orbit coupling, which widens the ground state's gap by 0.04 eV. Unless it is said below, a deep level stays put while those edges move, so its depth changes by that edge's shift.", "The level (+1/0) isn't settled: at a charge of 0, the search for a trapped electron found only one that has at most a quarter of its orbital on any one atom, and whose depth this method can't give. It isn't known whether the defect can turn negative.", "At a charge of +1, it has 6 O at 2.38 Å, where Sr had 6 O at 2.56 Å.", "By these energies the crystal can't form from O₂ at 1000 K and 1 bar (−1.10 eV for O), so, of the growths that its competing phases allow, the one that needs the least of that gas is taken, whether or not it is the best. These energies put the crystal 20 meV per atom above its competing phases of other formulas, which is within the functional's error, so it is taken as level with them, which narrows the chemical potentials' range or fixes them.", "The 4f electrons of Er are held in the core, so any band edge, level or trapping that they would bring is left out. At a charge of −1 the extra electrons spread widely from each of the search's usual starting structures that settled in PBEsol, whose conduction band lies too low. So three distorted starting structures were relaxed again at a k-point where that band lies 0.57 eV higher. None gave a settled structure with those electrons localised in the gap. A DX centre isn't ruled out.", "These further numbers aren't settled. At a charge of 0 the search for a trapped electron found one that is bound by 0.18 eV, but only 21% of it lies on its leading atom. The distortion that traps the electron costs 0.76 eV, so that its light would peak at 1.83 eV.", "These numbers aren't settled, and are only for information. With the Fermi level at the valence-band top, the formation energy came out at 1.58 eV or less at a charge of 0. A bound isn't a run's energy, but that of the next charge with a weakly bound carrier added.", "With the Fermi level less than 1.14 eV above the valence-band top its energy is below zero, so it would form until it had pushed the Fermi level back.", "The remaining notes are on the crystal's structure and ground state.", "Learned potentials relaxed some other structures of this formula and put them higher, and DFT didn't calculate them, so one may still be lower."]}, "run_times": {"this_property": ["Our DFT code, r²SCAN single point (9 atoms, 80 k-points): 3 s on 4 vCPUs (AMD EPYC 9R45).", "Our DFT code, HSE06 single point with band energies (9 atoms, 80 k-points, bands at 1 k-point): 21 s on 16 vCPUs (AMD EPYC).", "Our DFT code, r²SCAN single point with band energies (9 atoms, 150 k-points, bands at 4 k-points): 7 s on 4 vCPUs (AMD EPYC).", "Our DFT code, r²SCAN DFPT Γ-point phonons, permittivity and Born charges with their ground state (9 atoms, 5×5×5 k-mesh, further k-points of its own for the field's response): 19 s on 16 vCPUs (AMD EPYC).", "pydefect, finite-size charge corrections, 9 runs: 2 to 3 s each on 4 vCPUs (Intel Xeon), summing to 21 s.", "Its runs, timed or not, include those on the perfect crystal, and any on an element, but not those behind its hull of competing phases."]}}